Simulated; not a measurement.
{"formula": "Ga2Te5", "space_group": "Cmc2_1", "property": "point defect", "of": {"defect": "Br on Te's site", "site": ["Te", "4a", 0, 0.1442, 0.5707]}, "method": {"name": "HSE06 supercell at one k-point, with the atoms held where r²SCAN+rVV10 left them after a search in PBEsol, and corrected for its size", "program": "VASP 6.6.1, with our DFT code for the band gap and the permittivities, and pydefect 0.10.1 for the correction"}, "notes": ["Only the nearest neighbours are listed, so longer bonds may be left out.", "The remaining notes are on the crystal's structure and ground state.", "Without spin–orbit coupling, a narrow gap in r²SCAN+rVV10 of a compound of Sb, Te, Hg or Tl can be too wide as well as too narrow."], "caution": "The crystal's structure or ground state is in some doubt; see the notes after the results.", "values": {"host_band_gap_eV": 1.24, "stable_charges": [1, -1], "transition_levels": [{"charges": "+1/-1", "above_valence_band_eV": 1.06, "below_conduction_band_eV": 0.18}]}, "structure": {"cell": {"a": 4.163, "b": 16.073, "c": 13.551}, "sites": [["Ga", "4a", 0, 0.0042, 0], ["Ga", "4a", 0, 0.3868, 0.343], ["Te", "4a", 0, 0.014, 0.802], ["Te", "4a", 0, 0.1442, 0.5707], ["Te", "4a", 0, 0.239, 0.2692], ["Te", "4a", 0, 0.3083, 0.9193], ["Te", "4a", 0, 0.3969, 0.5416]], "relaxed_in": "r²SCAN+rVV10", "starting_structure": "a guess, made by putting other elements into another crystal's structure, and relaxing or resizing it with learned potentials"}, "ground_state": {"method": "r²SCAN+rVV10", "program": "our DFT code", "energy_above_hull_meV_per_atom": 8, "magnetic_order": "none"}, "notes_on_the_results": {"notes": ["Charges from +1 to −1 were calculated, in a supercell of 56 atoms whose images lie 10.2 Å apart. There, at one mean-value k-point, away from Γ, VASP relaxed 14 defect structures with PBEsol, and then, with r²SCAN+rVV10, the best at each charge that the defect held. A relaxation stops, often at its first step in the second functional, once it is predicted to gain under 4 meV more in the first or 8 meV in the second, and that gain is counted. One that runs out of steps may have up to 50 meV left. The size correction (after Kumagai and Oba) uses a static permittivity of 13 to 92 by axis. Of three sites it is on the one that is lowest at a charge of +1, by 0.09 and 0.47 eV in PBEsol. Its other charges were started only there, and on another site its levels may differ. Of the five sites that Te has, only three were calculated.", "VASP then ran HSE06 on two of the defect's structures and on the perfect cell, with the atoms held. Those are the states that were stable in r²SCAN or might become so, and the hybrid hasn't tested any other charge. The valence-band top is the perfect cell's highest level, moved by r²SCAN's step from its k-point to the true top, and the gap of 1.2 eV is HSE06's by our DFT code. These values leave out spin–orbit coupling, which narrows the ground state's gap by 0.06 eV.", "As the Fermi level rises through the gap, the defect's charge goes from +1 to −1. (+1/−1) lies 1.06 eV above the valence-band top and 0.18 eV below the conduction-band bottom. It takes more than one electron at once (negative U), and there the charge 0 lies 0.17 eV higher by a hydrogen-like estimate.", "Counting from the valence-band top, the study from r²SCAN+rVV10's energies, in the same gap, has (+1/−1) at 0.93 eV.", "At a charge of +1, it has 1 Ga at 2.38 Å, where Te had 1 Ga at 2.57 Å and 2 Te at 3.02 Å (of which 2 Te are now 3.34 Å away). At a charge of −1, it has 1 Ga at 2.50 Å, where Te had 1 Ga at 2.57 Å and 2 Te at 3.02 Å (of which 2 Te are now 3.39 to 3.71 Å away), and lies 0.9 Å off the site, and one Ga atom has moved 0.9 Å towards the defect's site.", "The remaining notes are on the crystal's structure and ground state.", "The crystal lies 8 meV per atom above another structure of this formula, one from the Materials Project in space group I4/m."], "on_the_method": {"known_error": "Twenty donors' levels were 0.13 eV from measured ones on average, but the eight deeper than 0.1 eV were 0.3 off and the worst 1.2."}}, "run_times": {"this_property": ["Our DFT code, r²SCAN single point, 2 runs (14 atoms): 18 s (24 k-points) and 36 s (96 k-points) on 4 vCPUs (AMD EPYC).", "Our DFT code, r²SCAN single point with band energies, 2 runs (14 atoms, 24 k-points): 16 s (bands at 34 k-points) and 19 s (bands at 52 k-points) on 16 vCPUs (AMD EPYC).", "Our DFT code, HSE06 single point with band energies (14 atoms, 40 k-points, bands at 5 k-points): 3.9 min on 32 vCPUs (AMD EPYC).", "Our DFT code, r²SCAN single point with band energies (14 atoms, 81 k-points, bands at 4 k-points): 33 s on 4 vCPUs (AMD EPYC).", "Our DFT code, r²SCAN DFPT Γ-point phonons, permittivity and Born charges with their ground state (14 atoms, 81 k-points, 144-point k-mesh for the density and further k-points of its own for the field's response): 4.2 min on 16 vCPUs (AMD EPYC).", "pydefect, finite-size charge corrections, 15 runs: 2 to 4 s each on 4 vCPUs, summing to 52 s.", "Its runs, timed or not, include those on the perfect crystal, and the semilocal search for the defect's structures."]}}